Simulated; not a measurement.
{"formula": "MnRh2Ga4", "space_group": "P4/mmm", "property": "relaxed structure and formation energy", "method": {"name": "r²SCAN", "program": "dft", "known_error": "On magnetic metals in our tests, it missed measured formation enthalpies by 0.08 eV per atom and volumes by 2% on average. Its competing phases and elements may have used any of our builds. Put on one zero, their energies agreed within 0.13 meV per atom in nine of ten, but about one magnetic run in fifty ended in another state."}, "notes": ["A learned potential took the relaxation's first steps, and DFT finished it. No distortion of lower symmetry was looked for, except any that an order of spins or orbitals brings, so the crystal may be unstable against one.", "The hull is built from a list of measured and predicted phases of these elements, in the same method. Most of those were relaxed by a learned potential and then loosely by DFT, which in a few left the potential's cell as it was.", "In our tests the cohesive energies of 22 transition metals missed by 0.4 eV per atom on average, and a compound carries its elements' errors in proportion.", "The states at the Fermi level are averaged over about 0.1 eV.", "A label such as Rh1 counts that element's sites, in the structure's order.", "The formation energy is relative to antiferromagnetic δ-Mn (lower in r²SCAN than its usual form), fcc Rh and α-Ga.", "Our list of phases has no other structure of this formula, so none was compared.", "r²SCAN can give a metal moments that are too large, or that the real one lacks, and can choose the wrong order."], "caution": "Some of these results are doubtful; see the notes after them.", "structure": {"cell": {"a": 4.211, "c": 5.9}, "sites": [["Mn", "1a", 0, 0, 0], ["Rh", "1b", 0, 0, 0.5], ["Rh", "1c", 0.5, 0.5, 0], ["Ga", "4i", 0, 0.5, 0.2655]], "relaxed_in": "r²SCAN", "before_relaxation": {"source": "a calculated one from the Alexandria database", "space_group": "P4/mmm", "cell": {"a": 4.177, "c": 6.092}, "sites": [["Mn", "1a", 0, 0, 0], ["Rh", "1b", 0, 0, 0.5], ["Rh", "1c", 0.5, 0.5, 0], ["Ga", "4i", 0, 0.5, 0.2624]]}}, "values": {"formation_energy_eV_per_atom": -0.511, "energy_above_hull_meV_per_atom": 25, "cohesive_energy_eV_per_atom": 4.15, "band_gap_eV": 0.0, "states_at_fermi_level_per_eV_per_atom": 0.36, "unenhanced_sommerfeld_coefficient_mJ_per_K2_per_mol_of_atoms": 0.86, "density_g_per_cm3": 8.57, "volume_Å3_per_atom": 14.95, "magnetic_order": "antiferromagnetic", "kind_of_order_is_decided_in_this_method": true, "net_moment_μB_per_formula_unit": 0.0, "dimensions_of_bonding": 3, "is_polar": false, "nearest_neighbours_Å": {"Rh–Ga": 2.52, "Mn–Ga": 2.62}, "neighbours": {"Mn": "8 Ga at 2.62 Å and 6 Rh (2 at 2.95 and 4 at 2.98 Å)", "Rh1": "8 Ga at 2.52 Å and 2 Mn at 2.95 Å", "Rh2": "8 Ga at 2.62 Å and 4 Mn at 2.98 Å [distorted cuboctahedron]", "Ga": "4 Rh (2 at 2.52 and 2 at 2.62 Å), 2 Mn at 2.62 Å and 5 Ga (1 at 2.77 and 4 at 2.98 Å)"}, "lowest_mixture_of_other_formulas": [{"formula": "Rh3Ga5", "space_group": "P-1", "share_of_atoms": 0.653, "formation_energy_eV_per_atom": -0.633, "structure_is_from": "the Materials Project"}, {"formula": "MnGa", "space_group": "P4/mmm", "share_of_atoms": 0.265, "formation_energy_eV_per_atom": -0.236, "structure_is_from": "the Materials Project"}, {"formula": "MnRh4Ga3", "space_group": "R-3m", "share_of_atoms": 0.082, "formation_energy_eV_per_atom": -0.741, "structure_is_by_analogy": true}], "energy_above_that_mixture_meV_per_atom": 25}, "notes_on_the_results": {"notes": ["Against the structure on which the magnetic orders were first compared, the lowest one's relaxation strains the crystal by up to 3.5%."]}, "run_times": {"relaxation_and_ground_state": ["The learned potential PET-OMat, first guess at the structure, which DFT may not use (7 atoms): 12 s on 4 vCPUs (AMD EPYC).", "r²SCAN single point, 12 runs (spin-polarised): from 7 s (7 atoms, 96 k-points) to 22 s (7 atoms, 800 k-points) on 4 vCPUs (AMD EPYC), summing to 2.9 min.", "r²SCAN single point, 3 runs (spin-polarised): from 14 s (14 atoms, 400 k-points) to 49 s (28 atoms, 216 k-points, light settings) on 16 vCPUs (AMD EPYC), summing to 80 s.", "r²SCAN relaxation, 3 runs (spin-polarised): from 8 s (7 atoms, 392 k-points, 6 steps) to 24 s (14 atoms, 400 k-points, 5 steps) on 16 vCPUs (AMD EPYC), summing to 50 s.", "r²SCAN single point with band energies (14 atoms, 400 k-points, bands at 121 k-points, spin-polarised): 25 s on 16 vCPUs (AMD EPYC).", "Together these used 54 vCPU-minutes."]}}